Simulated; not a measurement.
{"formula": "BaCuIn", "space_group": "Pnma", "property": "Bader charges", "method": {"name": "r²SCAN, with Bader's analysis of the density", "program": "our DFT code", "known_error": "In our tests on over 100 crystals, our DFT code's and VASP's mean charges of an element differed by 0.01 e in the median, and by about 0.3 e at most, in perchlorates, where our DFT code's match a calculation with all the electrons."}, "notes": ["A Bader charge is not an oxidation state: in a salt it's usually smaller, and in an alloy it also counts how the atoms share the space.", "Our own script averages the atoms' charges, and gives any maximum of the density on a bond between two like atoms of a non-metal or metalloid to those atoms.", "Electrons between the atoms, as in an electride, count as an atom's unless the density has a maximum there."], "structure": {"cell": {"a": 7.82, "b": 4.923, "c": 8.376}, "sites": [["Ba", "4c", 0.0476, 0.25, 0.1629], ["Cu", "4c", 0.3003, 0.25, 0.8674], ["In", "4c", 0.1349, 0.25, 0.5638]], "relaxed_in": "r²SCAN", "starting_structure": "a calculated one from the Alexandria database"}, "values": {"mean_charges_e": {"Ba": 1.11, "Cu": -0.68, "In": -0.43}, "mean_basin_volumes_Å3": {"Ba": 28.0, "Cu": 23.0, "In": 29.7}}, "ground_state": {"method": "r²SCAN", "program": "our DFT code", "energy_above_hull_meV_per_atom": 110, "magnetic_order": "none"}, "run_times": {"this_property": ["Our DFT code, r²SCAN single point with Bader charges (12 atoms, 280 k-points): 18 s on 16 vCPUs (Intel Xeon)."]}}